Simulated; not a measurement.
{"formula": "TiRh2Cu", "space_group": "Pmmn", "property": "Bader charges", "method": {"name": "r²SCAN, with Bader's analysis of the density", "program": "our DFT code", "known_error": "In our tests on over 100 crystals, our DFT code's and VASP's mean charges of an element differed by 0.01 e in the median, and by about 0.3 e at most, in perchlorates, where our DFT code's match a calculation with all the electrons."}, "notes": ["A Bader charge is not an oxidation state: in a salt it's usually smaller, and in an alloy it also counts how the atoms share the space.", "Our own script averages the atoms' charges, and gives any maximum of the density on a bond between two like atoms of a non-metal or metalloid to those atoms.", "Electrons between the atoms, as in an electride, count as an atom's unless the density has a maximum there."], "caution": "The crystal's structure or ground state is in some doubt; see the notes after the results.", "values": {"mean_charges_e": {"Ti": 1.54, "Rh": -0.78, "Cu": 0.02}, "mean_basin_volumes_Å3": {"Ti": 8.9, "Rh": 17.0, "Cu": 11.2}}, "structure": {"origin_choice": 2, "cell": {"a": 4.262, "b": 5.912, "c": 4.302}, "sites": [["Ti", "2a", 0.25, 0.25, 0.2222], ["Rh", "4e", 0.25, 0.0004, 0.7275], ["Cu", "2b", 0.25, 0.75, 0.2234]], "relaxed_in": "r²SCAN", "starting_structure": "a calculated one from the Alexandria database"}, "ground_state": {"method": "r²SCAN", "program": "our DFT code", "energy_above_hull_meV_per_atom": 23, "magnetic_order": "none"}, "notes_on_the_results": {"notes": ["The remaining notes are on the crystal's structure and ground state.", "Another structure of this formula, one from Alexandria in space group P4/mmm, lies 13 meV per atom below the crystal."]}, "run_times": {"this_property": ["Our DFT code, r²SCAN single point with Bader charges (8 atoms, 768 k-points): 31 s on 4 vCPUs (Intel Xeon)."]}}